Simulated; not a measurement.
{"formula": "Mg3Si2O5(OH)4", "space_group": "P31m", "property": "electric field gradients and quadrupole couplings", "method": {"name": "r²SCAN+rVV10", "program": "dft", "known_error": "In our tests on 74 crystals, 83 quadrupole couplings of various elements lay typically 10% from the measured ones, and within 25% four times in five, though small ones can be far off."}, "notes": ["The gradients are for atoms at rest. Vzz is the tensor's principal value of largest size. A coupling is the size of eQVzz/h, for the isotope's tabulated quadrupole moment Q (Stone, IAEA, INDC(NDS)-0833, 2021). A site's number counts its element's sites in the structure's order.", "Our tests had no ²H. Where water or a CH₃, NH₃ or NH₄ group turns, a measured coupling is an average, and can be far smaller.", "The remaining notes are on the crystal's structure and ground state.", "The gap in r²SCAN+rVV10 is typically 20 to 30% too narrow, by our tests."], "structure": {"cell": {"a": 5.302, "c": 7.216}, "sites": [["Mg", "3c", 0.3316, 0, 0], ["H", "1a", 0, 0, 0.2891], ["H", "3c", 0.6527, 0, 0.7329], ["Si", "2b", "1/3", "2/3", 0.3837], ["O", "1a", 0, 0, 0.1562], ["O", "2b", "1/3", "2/3", 0.1629], ["O", "3c", 0.5076, 0, 0.4675], ["O", "3c", 0.6656, 0, 0.8657]], "relaxed_in": "r²SCAN+rVV10", "starting_structure": "a measured one from the Crystallography Open Database"}, "values": {"sites": {"Mg": {"Vzz_1e21_V_per_m2": 0.65, "asymmetry": 0.56, "Vzz_axis": "at 54° to its shortest bond (to O)", "isotope": "25Mg", "quadrupole_coupling_size_MHz": 3.12, "highest_NQR_line_MHz": 0.887}, "H1": {"Vzz_1e21_V_per_m2": 4.69, "asymmetry": 0.0, "isotope": "2H", "quadrupole_coupling_size_MHz": 0.324, "highest_NQR_line_MHz": 0.243}, "H2": {"Vzz_1e21_V_per_m2": 4.43, "asymmetry": 0.01, "isotope": "2H", "quadrupole_coupling_size_MHz": 0.306, "highest_NQR_line_MHz": 0.23}, "Si": {"Vzz_1e21_V_per_m2": -2.04, "asymmetry": 0.0}, "O1": {"Vzz_1e21_V_per_m2": 14.3, "asymmetry": 0.0, "isotope": "17O", "quadrupole_coupling_size_MHz": 8.85, "highest_NQR_line_MHz": 2.65}, "O2": {"Vzz_1e21_V_per_m2": 4.77, "asymmetry": 0.0, "isotope": "17O", "quadrupole_coupling_size_MHz": 2.95, "highest_NQR_line_MHz": 0.885}, "O3": {"Vzz_1e21_V_per_m2": 8.9, "asymmetry": 0.23, "isotope": "17O", "quadrupole_coupling_size_MHz": 5.51, "highest_NQR_line_MHz": 1.64}, "O4": {"Vzz_1e21_V_per_m2": 12.9, "asymmetry": 0.0, "isotope": "17O", "quadrupole_coupling_size_MHz": 8.0, "highest_NQR_line_MHz": 2.4}}}, "ground_state": {"method": "r²SCAN+rVV10", "program": "dft", "energy_above_hull_meV_per_atom": 0, "magnetic_order": "none"}, "run_times": {"this_property": ["r²SCAN+rVV10 single point with electric field gradients (18 atoms, 245 k-points): 16 s on 4 vCPUs (AMD EPYC)."]}}